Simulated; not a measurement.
{"formula": "Mg5Ga2Bi", "space_group": "I4/mcm", "property": "electric field gradients and quadrupole couplings", "method": {"name": "r²SCAN", "program": "dft", "known_error": "In our tests on 74 crystals, 83 quadrupole couplings of various elements lay typically 10% from the measured ones, and within 25% four times in five, though small ones can be far off."}, "notes": ["The gradients are for atoms at rest. Vzz is the tensor's principal value of largest size. A coupling is the size of eQVzz/h, for the isotope's tabulated quadrupole moment Q (Stone, IAEA, INDC(NDS)-0833, 2021, and for Bi arXiv:2503.19488). A site's number counts its element's sites in the structure's order. The gradients are calculated with harder PAW data than usual, which can change the gradients at elements other than Bi by about a tenth.", "Spin–orbit coupling is left out, which can move the gradients at and beside Bi. In our tests it moved some heavy elements' by next to nothing, and Bi's in Bi₂Se₃ by over half."], "caution": "Some of these results are doubtful; see the notes after them.", "values": {"sites": {"Mg1": {"Vzz_1e21_V_per_m2": 2.69, "asymmetry": 0.0, "isotope": "25Mg", "quadrupole_coupling_size_MHz": 13.0, "highest_NQR_line_MHz": 3.89}, "Mg2": {"Vzz_1e21_V_per_m2": -0.3, "asymmetry": 0.76, "isotope": "25Mg", "quadrupole_coupling_size_MHz": 1.44, "highest_NQR_line_MHz": 0.398}, "Ga": {"Vzz_1e21_V_per_m2": null}, "Bi": {"Vzz_1e21_V_per_m2": -2.66, "asymmetry": 0.0, "Vzz_axis": "along c", "isotope": "209Bi", "quadrupole_coupling_size_MHz": 27.1, "highest_NQR_line_MHz": 4.52}}}, "structure": {"cell": {"a": 7.083, "c": 14.273}, "sites": [["Mg", "4c", 0, 0, 0], ["Mg", "16l", 0.169, 0.669, 0.1326], ["Ga", "8h", 0.3701, 0.8701, 0], ["Bi", "4a", 0, 0, 0.25]], "relaxed_in": "r²SCAN", "starting_structure": "a calculated one from the Alexandria database"}, "ground_state": {"method": "r²SCAN", "program": "dft", "energy_above_hull_meV_per_atom": 75, "magnetic_order": "none"}, "notes_on_the_results": {"notes": ["In 10²¹ V/m², Vzz comes out as +0.29 (asymmetry 0.95) at Ga. That isn't given as a value, since it changes much with the k-points.", "At Bi, a coarser mesh of k-points changes the gradient by 22%.", "By Löwdin's projections, Bi's p orbital along the axis of Vzz holds 1.56 electrons, and the two across it 1.55 each on average. These counts move charge from anions to cations, so they compare only between sites with like neighbours, and to about 0.03 electron. In our tests an imbalance of under 0.2 electron followed the gradient poorly.", "At Mg1 and Mg2, a coarser mesh of k-points may change the gradient by up to a quarter, or by 0.04 × 10²¹ V/m² where it is small.", "Where the asymmetry is near 1, Vzz's sign and axis say little."]}, "run_times": {"this_property": ["r²SCAN single point with electric field gradients (16 atoms, 600 k-points, 800 eV cutoff): 39 s on 16 vCPUs (AMD EPYC).", "r²SCAN single point with electric field gradients (16 atoms, 245 k-points, 800 eV cutoff): 87 s on 4 vCPUs (AMD EPYC).", "r²SCAN single point (16 atoms, 245 k-points): 29 s on 4 vCPUs (AMD EPYC).", "Together these used 18 vCPU-minutes."]}}